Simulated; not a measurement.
{"formula": "Y2FeZn", "space_group": "P4/mmm", "property": "plasma frequency and Fermi velocity", "method": {"name": "r²SCAN", "program": "The DFT code and BoltzTraP2 26.3.1", "known_error": "In our tests on 28 metals, its plasma frequencies missed the measured ones by 13% in the median and were mostly too high, most of all in the magnets Fe and FeSn, at 1.7 and 2.6 times the measured."}, "notes": ["BoltzTraP2 interpolated the bands from 224 irreducible k-points. The sums over the Fermi surface are at 300 K, without spin–orbit coupling. The plasma frequency is Drude's, unscreened. All electrons are taken to have one mean free path λ, which isn't calculated. Correlations that make electrons heavier are left out.", "These are the figures of the magnetic order that is given, and can change much with that order.", "The remaining notes are on the crystal's structure and ground state.", "r²SCAN puts the magnetic metals Cr, Fe and Co too low in energy beside many of their compounds, so one that has been made can seem unstable, most of all where that element is among its competing phases.", "r²SCAN can give a metal moments that are too large, or that the real one lacks, and can choose the wrong order."], "caution": "The crystal's structure or ground state is in some doubt; see the notes after the results.", "structure": {"cell": {"a": 3.491, "c": 7.212}, "sites": [["Y", "2g", 0, 0, 0.2423], ["Fe", "1c", 0.5, 0.5, 0], ["Zn", "1d", 0.5, 0.5, 0.5]], "relaxed_in": "r²SCAN", "starting_structure": "a guess, made by putting other elements into a structure that a learned potential had relaxed, and scaling its cell"}, "values": {"plasma_frequency_eV": 4.02, "rms_fermi_velocity_1e5_m_per_s": 3.72, "resistivity_times_mean_free_path_1e-16_ohm_m2": 13.6, "lowest_plasma_frequency_eV": 3.86, "highest_plasma_frequency_eV": 4.1, "resistivity_times_mean_free_path_along_best_axis_1e-16_ohm_m2": 12.9, "resistivity_times_mean_free_path_along_worst_axis_1e-16_ohm_m2": 15.0, "spin_polarisation_of_current_percent": 42}, "ground_state": {"method": "r²SCAN", "program": "dft", "energy_above_hull_meV_per_atom": 139, "magnetic_order": "ferromagnetic", "kind_of_order_is_decided_in_this_method": false}, "notes_on_the_results": {"notes": ["The plasma frequency is 4.10 eV in the ab plane and 3.86 along c, with a root mean square of 4.02.", "The resistivity times λ is 12.9 × 10⁻¹⁶ Ω m² in the ab plane and 15.0 along c, with a harmonic mean of 13.6.", "The mean plasma frequency is 3.39 eV for the majority spin and 2.16 eV for the minority spin, which add in squares. In these sums the two spins have 0.29 and 0.70 states per eV and atom, with root-mean-square velocities of 5.82 and 2.37 × 10⁵ m/s. With one relaxation time, the current's spin polarisation is 42%, in favour of the majority spin.", "The remaining notes are on the crystal's structure and ground state.", "The magnetic order is undecided, since the lowest states are too close to rank with confidence."]}, "run_times": {"this_property": ["r²SCAN single point with band energies, 3 runs (4 atoms, 3,136 k-points, spin-polarised): from 13 s (bands at 224 k-points) to 23 s (bands at 320 k-points) on 16 vCPUs (AMD EPYC), summing to 55 s.", "BoltzTraP2, band interpolation and Boltzmann transport, 2 runs (4 atoms, 9 bands): 10 s (92 irreducible k-points) and 12 s (224 irreducible k-points) on 4 vCPUs (AMD EPYC).", "Together these used 16 vCPU-minutes."]}}